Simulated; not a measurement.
{"formula": "Sr2Ni2ZrS5", "space_group": "C2/m", "property": "lattice thermal conductivity", "of": {"temperature_K": 600}, "method": {"name": "the phonons' Boltzmann equation with three-phonon, four-phonon and isotope scattering but none by electrons or spins, and wave-like tunnelling between branches, on forces from r²SCAN", "program": "The DFT code, phono3py 4.13 and FourPhonon 1.3, with our own scripts for the force constants", "known_error": "In our tests near 300 K, some in PBEsol, crystals that were too anharmonic for this method or had imaginary modes came out at 0.3 to 4 times the measured value."}, "notes": ["The crystal is taken as perfectly ordered, and any mixing of its elements on one kind of site, as in a solid solution, would usually lower the conductivity, and greatly if their masses differ widely.", "The forces are those of the antiferromagnetic state that was calculated, at 0 K. Heat that the spins carry is left out, and so is their scattering of phonons. That scattering would lower the lattice's part, above all where the spins are disordered. In r²SCAN the crystal has no gap, or one of under 0.1 eV. Heat that electrons carry, which is most of a good metal's, is left out, and so is their scattering of phonons. In our test, InAs, InSb and black phosphorus, whose calculated gaps are under 0.1 eV, came within 13% of their measured conductivities. Cu, TiC and θ-TaN came within 15% of the lattice's part in published calculations that have that scattering, but W was 4 times as high. Al was about 2 to 3.5 times as high as published even without it. TiN, HfN, TaC and NbC, which were checked for their high values, were 4 to 9 times as high as published lattice parts.", "An element's sites are numbered in the order in which the structure lists them.", "The supercells' electrons are smeared by 0.2 eV, which weakens any anomaly that comes from the Fermi surface.", "Wavevectors q are in the reciprocal axes of the conventional cell.", "The remaining notes are on the crystal's structure and ground state.", "Without a U, r²SCAN can turn an insulating sulfide or selenide with moments into a metal, as r²SCAN did GaV₄S₈ in our tests, though most such metals had no gap in HSE06 either.", "r²SCAN can give a metal moments that are too large, or that the real one lacks, and can choose the wrong order."], "caution": "Some of these results are doubtful; see the notes after them.", "structure": {"cell": {"a": 13.049, "b": 3.845, "c": 8.736, "beta": 114.27}, "sites": [["Sr", "4i", 0.1762, 0, 0.6956], ["Ni", "4i", 0.448, 0, 0.7198], ["Zr", "2a", 0, 0, 0], ["S", "2d", 0, 0.5, 0.5], ["S", "4i", 0.1497, 0, 0.3096], ["S", "4i", 0.3838, 0, 0.0623]], "relaxed_in": "r²SCAN", "starting_structure": "a calculated one, made by putting other elements into a structure from the Materials Project or the Crystallography Open Database and relaxing it with the learned potential PET-OMat"}, "values": {"conductivity_W_per_m_K": null}, "ground_state": {"method": "r²SCAN", "program": "dft", "energy_above_hull_meV_per_atom": 48, "magnetic_order": "antiferromagnetic"}, "notes_on_the_results": {"notes": ["The conductivity isn't settled, since in displacements as large as thermal motion's at 600 K the cubic forces are 33.2% of the harmonic ones, and we trust force constants of the lattice at rest only up to 30%. Its phonons' widths are on average 6.6% of their frequencies. The fitted force constants give no imaginary phonon.", "The solution itself came to 0.96 W/(m K), as a mean over directions. That and the figures below may be far off, and count as no values. In our tests, crystals that were too anharmonic mostly came out at 0.4 to 0.9 times their measured conductivities, but CuI at 4 times. The force constants were fitted to the forces in 70 randomly displaced supercells, without the long-range forces of Born charges, which need a gap.", "By direction, the solution came to 0.82 W/(m K) along a, 1.32 along b and 0.70 along c, and its principal values are 0.69, 0.87 and 1.32. The lowest lies 7° from c.", "The heat capacity is 2.03 MJ/(m³ K). In displacements as large as classical thermal motion's, the cubic forces are 33% of the harmonic ones. The strongest bonds set that figure, which says little of a loosely held atom. Over all the modes, most of which carry little heat, the phonons' widths are on average 6.6% of their frequencies. Four-phonon collisions make 20% of the scattering of those that carry the heat.", "Half of the heat is carried by phonons below 51 cm⁻¹, and nine tenths below 118, in a spectrum that reaches 342. Half is carried by free paths of over 6.2 nm, in modes that hold 1.1% of the heat capacity. Half is carried by phonons that are faster than 2.3 km/s, and half by those that live longer than 2.4 ps. These medians follow whichever modes still carry the heat, so more scattering can raise them.", "By frequency, in steps of 20 cm⁻¹ from zero, the shares of the heat are 9, 26, 24, 15, 11, 6, 3 and 1%, with 5% above 160. By branch, counted from the lowest at each wavevector, the first 6 carry 21, 25, 22, 6, 4 and 3%, and the other 24 together 18%.", "These are the 8 modes with the largest shares of the heat on this mesh of 910 wavevectors, each with its number of equivalent wavevectors, its frequency, speed and lifetime, and their joint share: branch 3 at q = (1/5, 0, 0), ×2, 25 cm⁻¹, 4.4 km/s, 11 ps, 2.0%; branch 3 at q = (1/5, 0, −1/7), ×2, 30 cm⁻¹, 4.7 km/s, 8.4 ps, 1.9%; branch 3 at q = (0, 1/13, 1/7), ×4, 42 cm⁻¹, 4.4 km/s, 4.7 ps, 1.7%; branch 3 at q = (0, 1/13, 0), ×2, 34 cm⁻¹, 4.8 km/s, 5.8 ps, 1.7%; branch 3 at q = (0, 0, 1/7), ×2, 28 cm⁻¹, 4.5 km/s, 8.0 ps, 1.6%; branch 2 at q = (0, 1/13, 0), ×2, 22 cm⁻¹, 3.3 km/s, 10 ps, 1.5%; branch 1 at q = (1/5, 0, −1/7), ×2, 16 cm⁻¹, 2.4 km/s, 24 ps, 1.5%; branch 2 at q = (0, 0, 1/7), ×2, 16 cm⁻¹, 2.7 km/s, 20 ps, 1.5%. The modes nearest Γ also stand for the longer waves that the mesh misses, so their shares, and those of the lowest frequencies, depend on the mesh. The four-phonon rates are sampled at random, so the lifetime and share of a mode that is scattered mostly that way can be far off.", "It would be 24% higher without four-phonon scattering, the same with one isotope of each element, and 1% lower by relaxation times, which treat every collision as resisting the flow. Tunnelling between modes gives 20% of it, or 0.19 W/(m K), which is left out of the shares of the heat above. Our own correction for the longest sound waves, which phono3py's mesh samples poorly, gives 9% of the conductivity. In grains of 100 nm, whose walls scatter every phonon, it is 0.87 W/(m K), or 91% as much. That includes 0.20 W/(m K) of tunnelling, which was calculated again with the walls' scattering added to the modes' widths. Of the heat in those grains, tunnelling aside, half is carried below 57 cm⁻¹ and nine tenths below 123, and the lowest three branches carry 64%. With tunnelling, the conductivity within such a grain is 0.72 W/(m K) along a, 1.23 along b and 0.62 along c. Tunnelling isn't calculated again for the mean values without four-phonon scattering and with one isotope of each element, but is held at 0.19 W/(m K).", "By the fitted force constants, the lowest optical mode at Γ is 66 cm⁻¹, with 49% of its kinetic energy on Sr, 23% on S (10% on S1), 19% on Zr and 10% on Ni; and the lowest mode of the waves that double the cell, at the zone-boundary point q = (1, 0, 0), is 45 cm⁻¹, with 50% of its kinetic energy on Sr, 22% on S, 17% on Zr and 11% on Ni. A mode can be low because its atoms are heavy, so these shares needn't show which atom is held most loosely.", "At 600 K its phonons are strongly damped. Heat then also shifts their frequencies, which is left out, and can change the value by a third or more.", "A separate calculation of its harmonic spectrum, by frozen waves, found no imaginary mode at its own wavevectors.", "The remaining notes are on the crystal's structure and ground state.", "Against the structure on which the magnetic orders were first compared, the lowest one's relaxation strains the crystal by up to 1.4% and shifts atoms by up to 0.04 Å."]}, "run_times": {"this_property": ["Drawing of randomly displaced supercells: 1 s on 4 vCPUs (AMD EPYC).", "r²SCAN single point, 74 runs (spin-polarised): from 61 s (60 atoms, 18 k-points) to 4.3 min (100 atoms, 18 k-points) on 16 vCPUs (AMD EPYC), summing to 3.4 h.", "phono3py and FourPhonon, phonon Boltzmann transport with three-phonon scattering and randomly sampled four-phonon processes, after a fit of force constants to given forces (10 atoms, 910 three-phonon q-points): 4.4 min on 16 vCPUs (AMD EPYC).", "Together these used 55 vCPU-hours."]}}